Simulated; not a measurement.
{"film": "amorphous In–Ga–Zn oxide (In:Ga:Zn = 4:1:1)", "defect": "one H in an oxygen vacancy", "method": "Plane-wave PAW DFT in VASP 6.6.1, with the potentials In_d, Ga_d_GW, Zn, O and H, at 450 eV, in a periodic amorphous cell of about 72 metal atoms, made self-consistent at the one k-point (¼, ¼, ¼). Each run begins with a rough one in PBEsol, which in a charged cell gives a BRMIX warning, as it starts from neutral atoms. Every run is a single point at a structure that r²SCAN relaxed in our DFT code, in a cell that a learned potential had quenched. A defect's structure is a minimum from a search about one site. It needn't be the lowest there, nor its charge the stable one. The cell has one defect for about 100 O, and a uniform background cancels any charge. Its O are matched to the perfect film's by the least movement, which also names any vacant site, and a distance from the defect is from the nearest of that site and its H. r²SCAN and LAK are meta-GGAs, and HSE06 is a screened hybrid. A quadrupole coupling, as NMR sees it, is C_Q = eQV_zz/h, where V_zz is the largest principal value in size of the electric field gradient at the nucleus, with the atoms at rest and no spin. η is that tensor's asymmetry, from 0 to 1, and near 1 the sign of C_Q means little. Q is 2.85783 for ²H, −25.58 for ¹⁷O, 772 for ¹¹⁵In, 107 for ⁷¹Ga and 122 for ⁶⁷Zn, in mb (Pyykkö, Mol. Phys. 116, 1328, 2018), the last good to 8%. The cores are frozen, so their polarisation is left out. The atoms described are any H, any hydroxyl's O, the nearest metal to any H on metal and, where electrons are trapped, the nearby metal or pair of metals whose spheres gain most s electrons in r²SCAN. Beside an H, those must also match the metals that hold the electrons in our DFT code. If that leaves no O or no metal, the most changed one is added, which is that within 4 Å whose 1s level the defect moves most, up or down. In, Ga and Zn count as bonded to O within 2.65, 2.35 and 2.5 Å, and to H within 2.45, 2.2 and 2.25, and H to O within 1.3.", "film's_making": "The film is modelled by 7 cubic, periodic and stoichiometric cells of 174 atoms, with no surface and no hydrogen of their own. A learned potential cooled each from a melt, at 10 K/ps from 1,900 to 700 K, at no pressure. 1 more of this film's cells was dropped for beginning to crystallise. r²SCAN relaxed the cells to zero pressure, though a cube keeps a shear stress of about 1 GPa, and aged them: it put a vacancy (neutral, and +2) or a proton at each O, or a hydride beside each metal atom, relaxed, undid that and relaxed again, and kept any form that was over 0.04 eV lower with no O–O or metal–metal bond. A wider search can still find lower ones. A sputtered or ALD film isn't made so, and its structure may differ.", "known_errors": "Against PySCF's r²SCAN with all electrons in 11 small molecules, the gradients at In, Ga and Zn were on average 10 to 12% too small with the usual potentials, and 2 to 4% with semicore ones, which free the next s and p shells. With either they were about 4% too small at O, and 3% too large at H. In four cells of amorphous InGaZnO₄, semicore potentials raised In's by 10%, Ga's by 9% and Zn's by 4%. No value here is corrected for that. In five defects' cells with the usual potentials, a cutoff of 600 eV or four k-points moved an element's in r²SCAN by under 1% on average. No larger cell was tried, and no second code has repeated a film.", "lab_check": "Against seven measured couplings of Zn, Ga and O in crystalline oxides and hydroxides, r²SCAN's median miss was 20%, which misses our bar of 15%, LAK's 20% and HSE06's 18%. r²SCAN's were 20 to 26% too small at three Ga, 43% at the one Zn, and up to 17% too large at three O. With semicore potentials, which we tried afterwards, its median miss was 18%. We found none at In or H, or in a film.", "series": "Quadrupole couplings: single H atoms in oxygen vacancies in amorphous In–Ga–Zn oxide (In:Ga:Zn = 4:1:1)", "cell": {"name": "cell 2, site 171", "atoms_with_no_defect": "In48 Ga12 Zn12 O102", "side_Å": 13.23, "film's_density_g/cm³": 6.37}, "charge": "+1", "hydrogen_is": "H on metal", "metals_about_the_vacant_site_in_the_perfect_film": "In3Ga", "atoms_within_4_Å_of_the_defect_or_described_below,_by_their_numbers_in_this_cell,_xyz_in_Å": "the vacant site: 0.12 0.21 -0.19; H 173: 0.00 0.00 0.00; In 19: 1.08 -0.70 1.56; In 47: -1.67 -0.92 -0.96; In 11: -1.01 1.95 0.68; Ga 49: 1.99 1.55 -0.75; O 93: 0.01 -2.14 -1.23; O 82: 0.55 2.68 -0.51; O 91: 0.34 1.31 2.21; O 150: -2.62 0.57 0.34; O 161: 2.64 0.79 0.82; O 87: 2.11 0.37 -2.14; O 117: -0.56 -1.43 2.64; In 17: 1.98 -1.64 -1.79; O 159: -2.11 0.72 -2.31; O 129: 2.59 -1.80 0.23; O 155: -2.30 -2.37 0.60; O 172: -2.29 3.26 -0.50; In 14: 2.27 2.14 2.44; Ga 59: -1.15 1.30 -3.73", "nuclei": [{"nucleus": "²H of atom 173", "is": "an H on metal", "neighbours_(and_how_many_O_each_metal_has)": "In at 2.02 Å (5 O), In at 2.14 Å (5 O), In at 2.30 Å (5 O); nearest O at 2.47 and 2.59 Å", "C_Q_MHz": {"r²SCAN": 0.024, "LAK": 0.025, "HSE06": 0.025}, "η": {"r²SCAN": 0.52, "LAK": 0.54, "HSE06": 0.51}}, {"nucleus": "¹⁷O of atom 161", "is": "the most changed O within 4 Å", "neighbours_(and_how_many_O_each_metal_has)": "Ga at 1.86 Å (4 O), Zn at 2.01 Å (4 O), In at 2.14 Å (5 O), In at 2.28 Å (5 O)", "from_the_defect_Å": 2.78, "in_the_perfect_film": "Ga at 1.92 Å (5 O), Zn at 2.00 Å (4 O), In at 2.12 Å (5 O), In at 2.28 Å (6 O)", "moved_from_there_Å": 0.05, "in_the_perfect_film_in_r²SCAN": {"C_Q_MHz": 2.77, "η": 0.84}, "C_Q_MHz": {"r²SCAN": -2.94, "LAK": -2.85, "HSE06": -2.98}, "η": {"r²SCAN": 0.6, "LAK": 0.54, "HSE06": 0.62}}, {"nucleus": "¹¹⁵In of atom 19", "is": "the nearest metal to an H on metal", "neighbours": "O at 2.09, 2.14, 2.23, 2.28 and 2.29 Å; H at 2.02 Å; nearest metal Zn at 3.14 Å", "from_the_defect_Å": 2.02, "in_the_perfect_film": "O at 2.11, 2.15, 2.18, 2.23, 2.28 and 2.31 Å; nearest metal Zn at 3.12 Å", "moved_from_there_Å": 0.05, "in_the_perfect_film_in_r²SCAN": {"C_Q_MHz": 222, "η": 0.24}, "C_Q_MHz": {"r²SCAN": 211, "LAK": 209, "HSE06": 223}, "η": {"r²SCAN": 0.29, "LAK": 0.29, "HSE06": 0.31}}], "other_atoms_within_4_Å": {"columns": "the atom (and its neighbours), its distance from the defect in Å, C_Q in MHz in the perfect film in r²SCAN, the same here in r²SCAN, LAK and HSE06, and η here in r²SCAN", "rows": ["In 47 (5 O and 1 H, was 6 O) 2.14 138 -135 -134 -142 0.68", "In 11 (5 O and 1 H, was 6 O) 2.25 118 128 128 134 0.98", "Ga 49 (4 O, was 5 O) 2.37 -12.1 12.3 12.4 12.7 0.73", "O 93 (In2Ga) 2.47 5.38 5.64 5.25 5.90 0.42", "O 82 (In2GaZn) 2.53 3.14 4.56 4.26 4.79 0.31", "O 91 (In4) 2.59 -2.61 2.92 2.74 3.08 0.92", "O 150 (In4) 2.70 -1.90 -2.28 -2.15 -2.42 0.51", "O 87 (In2Ga) 2.79 4.46 4.50 4.10 4.78 0.28", "O 117 (In3) 3.06 5.63 5.72 5.30 6.04 0.47", "In 17 (5 O) 3.07 82 -79 -78 -83 0.26", "O 159 (In2Ga) 3.12 4.64 4.93 4.61 5.19 0.40", "O 129 (In3Zn) 3.16 2.46 2.78 2.57 2.98 0.54", "O 155 (In4) 3.36 3.14 3.39 3.20 3.55 0.34", "O 172 (In3Zn) 3.90 1.80 1.53 1.44 1.56 0.40", "In 14 (5 O) 3.91 -81 -81 -81 -88 0.32", "Ga 59 (4 O) 3.92 14.4 14.0 14.0 14.6 0.73"]}, "run_times": ["r²SCAN ground state, with core levels and field gradients, in VASP, 2 runs (174 atoms): 924 to 988 s each on 16 vCPUs (AMD EPYC).", "LAK ground state, with core levels and field gradients, in VASP (174 atoms): 1,212 s on 16 vCPUs (AMD EPYC).", "HSE06 ground state, with core levels and field gradients, in VASP (174 atoms): 3,305 s on 16 vCPUs (AMD EPYC)."]}